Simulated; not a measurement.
{"material": "amorphous SiO₂/largely crystalline HfO₂ with an oxide layer of 75% Ta and 25% Ga", "family": "dipole layers between amorphous silica and largely crystalline hafnia", "design": {"dopant": "Ga", "codopant": "Ta", "share": 75}, "added_cations_1e14_per_cm2": {"Ga": 1.81, "Ta": 5.44}, "method": "Learned potentials made this structure. NEP89 quenched the two films, and PET-MAD relaxed them, and then, with every mass set to 25 u, melted the middle of the stack at 5000 K, held it at 3200 K for 4.5 ps, cooled it to 1400 K in 9 ps and then to 100 K, and relaxed it. r²SCAN at 500 eV (PAW, Γ point, dipole correction) then relaxed it for up to 12 steps, towards 0.12 eV/Å. Atoms tagged 0 stayed where the potentials put them, and those tagged 2 moved as one body. The undoped stacks' and crystalline oxides' values were calculated beforehand in the DFT code, with the same PAW files. A threshold shift is the vacuum step of a blank, which is the same stack with a layer of HfO₂, less this stack's.", "check_against_measurements": "This method missed its check: for six elements, differences between mean shifts were 0.32 V off, where 0.25 was allowed and predicting no change gives 0.44. That supports a large change's direction, and not its size. The other quantities are unchecked. No measured shift was compared for Ga.", "limits": "There is no silicon channel, gate metal or fixed charge, and the layer was put at the interface by hand. The potentials have no explicit long-range electrostatics. PET-MAD's energies favour large dipoles more than r²SCAN's do, so it probably exaggerates differences between layers. The slab's free faces can set its gap. The melt's height is fixed by an assumed volume for each oxide, which the added thickness mostly repeats.", "note": "This is one small glass. Its step scatters from glass to glass by 0.6 to 1.2 V, depending on the layer, so only the mean of many is a prediction. A state's shares are as the DFT code divides it among the atoms, and another division would give other shares.", "zero_of_the_shifts": "The blank only adds HfO₂ to HfO₂, which should shift nothing, yet its vacuum step lies 0.26 ± 0.05 V from that of the stack with no layer, for an unknown cause. So the zero of these shifts is unsure by about that much, and those from the blank were mostly more negative than the measured ones. This layer's mean shift is negative from the blank and positive from the stack with no layer, so the calculation doesn't show which way it moves a threshold.", "threshold_shift_of_all_cells_V": {"mean": -0.124, "standard_error": 0.075, "cells": 127, "mean_from_the_stack_with_no_layer": 0.145}, "r2SCAN": {"vacuum_step_hafnia_less_silica_eV": -1.684, "slab_gap_eV": 3.425, "highest_filled_state_shares": {"O": 0.96, "Si": 0.01, "Hf": 0.02, "Ga": 0.0, "Ta": 0.01}, "lowest_empty_state_shares": {"O": 0.37, "Si": 0.0, "Hf": 0.14, "Ga": 0.02, "Ta": 0.47}, "threshold_shift_V": 0.099, "largest_force_left_eV_per_angstrom": 0.05, "dopants": {"Ga": {"effective_coordination_number": 3.8, "oxygen_bond_angstrom": 1.849, "share_of_its_oxygens_on_Si": 0.12, "share_of_its_oxygens_on_Hf": 0.5}, "Ta": {"effective_coordination_number": 5.07, "oxygen_bond_angstrom": 1.941, "share_of_its_oxygens_on_Si": 0.1, "share_of_its_oxygens_on_Hf": 0.76}}, "Si_O_Si_bridges": 45, "oxygens_on_one_Si": 6, "O_O_bonds": 0}, "structure_from_the_learned_potentials": {"cell_angstrom": [10.5, 10.5, 30.0], "elements": "O O Si O O O O Si O O O Si O O O Si O Si Si O O O O O O O Si O Si Si O O O Si O O Si O Si O Si O O O O Si O O Si O Si O O O O Si O O Si O O Si Si O O Si Si O Si Si O O O Hf O Hf O Hf Hf Hf Hf Hf O O O O O Hf O O O O O O O Hf O Hf O Hf O Hf O O Hf O Hf O Hf O O O Hf O O O O Hf O O O O O Hf O Hf Hf O O O Hf O Hf O O O O Hf O Hf O O O O O O O O O O Ga O Ta O O O O O Ta Ga O O O O Ta Ta Ta Ta O O", "tags": "01110110011110011111010011011001010100000110011000001100011110110000110111122212122222121112121122212221112212111122212212121121121111112222212111111111111111111111111111", "positions_angstrom": [[8.967, 6.445, 8.461], [8.091, 8.621, 12.814], [1.212, 3.349, 12.169], [4.922, 6.793, 10.031], [9.405, 0.626, 8.347], [8.418, 6.025, 12.719], [9.12, 4.823, 10.506], [9.169, 3.607, 6.592], [5.308, 5.463, 5.633], [2.559, 3.54, 13.032], [8.254, 10.128, 15.063], [7.551, 7.259, 12.116], [3.625, 8.154, 11.991], [7.286, 8.563, 8.224], [1.901, 3.538, 7.874], [0.629, 0.373, 12.235], [7.385, 0.112, 10.018], [2.036, 4.323, 9.278], [9.044, 10.436, 9.77], [2.862, 9.432, 9.916], [4.008, 9.13, 7.714], [3.627, 4.682, 9.398], [6.119, 5.39, 8.066], [0.86, 5.498, 9.134], [7.9, 0.807, 12.734], [0.274, 9.96, 13.533], [3.455, 10.267, 8.709], [8.072, 3.418, 12.457], [3.419, 9.64, 11.417], [6.698, 5.622, 6.514], [3.082, 10.198, 5.552], [10.071, 0.317, 10.976], [2.336, 0.606, 7.885], [7.633, 9.959, 13.585], [7.866, 4.524, 6.167], [0.593, 1.939, 12.613], [9.377, 0.523, 6.72], [7.292, 7.122, 6.158], [1.704, 3.716, 6.271], [3.676, 7.601, 5.418], [1.979, 0.696, 6.29], [2.225, 0.058, 12.001], [5.973, 7.013, 12.404], [3.804, 6.419, 7.598], [4.608, 0.813, 9.232], [3.318, 4.893, 13.472], [6.2, 2.072, 11.092], [8.884, 2.026, 6.268], [8.414, 7.812, 9.135], [9.402, 3.874, 8.177], [4.685, 5.792, 8.789], [0.396, 0.261, 6.142], [1.586, 3.443, 10.577], [0.069, 4.436, 12.591], [2.661, 4.949, 5.708], [9.754, 5.168, 9.082], [0.123, 4.007, 5.91], [8.193, 3.824, 18.229], [7.034, 2.183, 12.5], [3.652, 5.662, 12.086], [7.714, 7.361, 10.524], [7.172, 8.71, 6.591], [9.038, 4.662, 12.101], [4.954, 10.241, 11.413], [8.358, 9.813, 6.222], [4.127, 9.036, 6.097], [3.829, 6.07, 6.015], [2.122, 2.226, 5.714], [4.563, 6.897, 11.611], [5.83, 0.662, 10.37], [5.762, 9.239, 5.925], [9.515, 8.892, 9.513], [8.188, 10.34, 18.316], [5.544, 5.716, 20.376], [0.191, 4.416, 20.989], [3.757, 9.489, 23.047], [0.256, 5.607, 24.527], [2.004, 1.652, 24.151], [5.328, 5.408, 15.883], [7.253, 4.245, 23.057], [7.045, 8.391, 19.001], [2.006, 6.904, 24.155], [8.995, 5.655, 22.576], [7.257, 8.052, 24.582], [8.993, 0.404, 22.564], [0.255, 8.05, 24.578], [4.711, 1.567, 18.478], [0.255, 4.241, 23.053], [7.093, 9.801, 20.888], [3.124, 9.275, 14.251], [7.279, 1.676, 16.514], [5.508, 8.374, 22.767], [6.037, 9.807, 13.844], [2.004, 5.654, 22.572], [0.326, 10.032, 20.902], [6.541, 2.722, 18.089], [7.253, 2.8, 24.58], [7.255, 9.49, 23.048], [9.002, 3.128, 22.764], [9.235, 6.926, 20.807], [9.004, 8.374, 22.763], [0.254, 9.49, 23.049], [7.25, 0.358, 24.522], [0.634, 7.172, 20.869], [8.959, 0.131, 20.304], [9.748, 1.884, 19.88], [9.001, 1.654, 24.15], [5.503, 3.128, 22.766], [2.137, 0.235, 20.422], [5.506, 5.656, 22.574], [7.251, 4.388, 20.946], [1.837, 3.856, 16.5], [1.274, 9.429, 15.177], [5.422, 7.377, 15.24], [3.756, 0.355, 24.52], [2.007, 3.125, 22.761], [0.255, 2.798, 24.573], [8.995, 3.685, 20.145], [5.502, 0.405, 22.562], [3.756, 8.049, 24.578], [7.066, 7.071, 20.585], [2.005, 8.375, 22.763], [5.361, 9.618, 18.821], [5.507, 6.904, 24.16], [3.751, 4.386, 20.963], [1.865, 5.723, 20.377], [5.503, 1.65, 24.15], [7.293, 5.203, 16.153], [3.69, 6.782, 20.28], [0.247, 0.357, 24.52], [5.443, 0.452, 20.405], [6.936, 1.77, 19.866], [3.606, 7.543, 18.383], [8.996, 8.589, 19.806], [8.07, 7.432, 17.529], [5.218, 4.124, 18.989], [7.252, 5.608, 24.538], [9.004, 6.905, 24.159], [3.752, 2.797, 24.58], [3.755, 4.241, 23.054], [2.002, 0.402, 22.568], [5.585, 6.876, 18.57], [3.755, 5.607, 24.529], [2.049, 4.044, 19.134], [2.612, 9.529, 18.766], [3.808, 8.888, 16.776], [3.676, 6.047, 16.886], [2.251, 1.562, 18.605], [10.018, 1.932, 16.787], [5.969, 2.294, 13.683], [5.79, 1.963, 15.394], [2.344, 5.659, 14.516], [4.761, 9.086, 15.014], [5.273, 3.35, 16.5], [4.733, 4.697, 14.201], [3.756, 9.73, 20.994], [1.828, 6.542, 18.367], [9.263, 5.66, 19.269], [3.579, 3.118, 19.465], [1.283, 2.226, 17.002], [4.901, 0.4, 15.985], [10.251, 5.547, 16.488], [3.633, 1.745, 20.786], [2.214, 0.662, 16.245], [8.926, 0.404, 16.672], [1.731, 5.786, 16.342], [3.584, 0.201, 17.533], [8.647, 5.672, 17.356], [1.306, 7.593, 15.786], [10.416, 9.806, 16.594]]}, "structure_after_r2SCAN": {"cell_angstrom": [10.5, 10.5, 30.0], "elements": "O O Si O O O O Si O O O Si O O O Si O Si Si O O O O O O O Si O Si Si O O O Si O O Si O Si O Si O O O O Si O O Si O Si O O O O Si O O Si O O Si Si O O Si Si O Si Si O O O Hf O Hf O Hf Hf Hf Hf Hf O O O O O Hf O O O O O O O Hf O Hf O Hf O Hf O O Hf O Hf O Hf O O O Hf O O O O Hf O O O O O Hf O Hf Hf O O O Hf O Hf O O O O Hf O Hf O O O O O O O O O O Ga O Ta O O O O O Ta Ga O O O O Ta Ta Ta Ta O O", "tags": "01110110011110011111010011011001010100000110011000001100011110110000110111122212122222121112121122212221112212111122212212121121121111112222212111111111111111111111111111", "positions_angstrom": [[8.967, 6.445, 8.461], [7.997, 8.663, 12.93], [1.194, 3.409, 12.187], [4.874, 6.79, 10.053], [9.405, 0.626, 8.347], [8.403, 6.073, 12.711], [9.102, 4.837, 10.501], [9.169, 3.607, 6.592], [5.308, 5.463, 5.633], [2.496, 3.63, 13.116], [8.14, 10.276, 15.162], [7.52, 7.315, 12.145], [3.618, 8.21, 12.041], [7.286, 8.563, 8.224], [1.901, 3.538, 7.874], [0.598, 0.419, 12.251], [7.368, 0.143, 10.029], [2.038, 4.327, 9.279], [9.026, 10.447, 9.773], [2.866, 9.442, 9.927], [4.008, 9.13, 7.714], [3.632, 4.675, 9.392], [6.119, 5.39, 8.066], [0.86, 5.498, 9.134], [7.844, 0.842, 12.777], [0.235, 10.073, 13.599], [3.455, 10.267, 8.709], [8.05, 3.457, 12.46], [3.399, 9.678, 11.432], [6.698, 5.622, 6.514], [3.082, 10.198, 5.552], [10.031, 0.32, 11.005], [2.336, 0.606, 7.885], [7.548, 10.03, 13.673], [7.866, 4.524, 6.167], [0.577, 1.99, 12.596], [9.377, 0.523, 6.72], [7.292, 7.122, 6.158], [1.704, 3.716, 6.271], [3.676, 7.601, 5.418], [1.979, 0.696, 6.29], [2.183, 0.078, 12.001], [5.946, 7.028, 12.414], [3.804, 6.419, 7.598], [4.608, 0.813, 9.232], [3.242, 4.99, 13.565], [6.158, 2.094, 11.148], [8.884, 2.026, 6.268], [8.414, 7.812, 9.135], [9.402, 3.874, 8.177], [4.685, 5.792, 8.789], [0.396, 0.261, 6.142], [1.605, 3.48, 10.605], [0.041, 4.49, 12.594], [2.661, 4.949, 5.708], [9.754, 5.168, 9.082], [0.123, 4.007, 5.91], [8.069, 4.094, 18.391], [7.001, 2.232, 12.55], [3.579, 5.737, 12.167], [7.717, 7.434, 10.554], [7.172, 8.71, 6.591], [9.011, 4.702, 12.097], [4.93, 10.285, 11.439], [8.358, 9.813, 6.222], [4.127, 9.036, 6.097], [3.829, 6.07, 6.015], [2.122, 2.226, 5.714], [4.525, 6.931, 11.64], [5.814, 0.692, 10.391], [5.762, 9.239, 5.925], [9.509, 8.905, 9.504], [8.118, 10.575, 18.461], [5.426, 5.984, 20.537], [0.033, 4.726, 21.169], [3.627, 9.801, 23.231], [0.125, 5.92, 24.711], [1.874, 1.964, 24.334], [5.196, 5.588, 15.967], [7.122, 4.557, 23.241], [6.926, 8.66, 19.179], [1.875, 7.217, 24.339], [8.865, 5.967, 22.759], [7.127, 8.365, 24.766], [8.863, 0.716, 22.748], [0.125, 8.363, 24.762], [4.587, 1.837, 18.612], [0.124, 4.554, 23.236], [6.975, 10.106, 21.075], [3.045, 9.47, 14.35], [7.192, 1.878, 16.662], [5.378, 8.687, 22.95], [5.945, 9.922, 13.923], [1.874, 5.966, 22.756], [0.213, 10.322, 21.073], [6.435, 2.969, 18.205], [7.122, 3.112, 24.764], [7.124, 9.803, 23.231], [8.871, 3.441, 22.947], [9.112, 7.193, 20.984], [8.874, 8.687, 22.947], [0.123, 9.802, 23.232], [7.119, 0.67, 24.705], [0.511, 7.45, 21.02], [8.844, 0.408, 20.472], [9.621, 2.17, 20.05], [8.87, 1.966, 24.333], [5.373, 3.44, 22.95], [2.029, 0.484, 20.571], [5.376, 5.969, 22.757], [7.118, 4.675, 21.122], [1.715, 4.032, 16.704], [1.2, 9.611, 15.281], [5.283, 7.54, 15.328], [3.626, 0.667, 24.704], [1.876, 3.437, 22.944], [0.125, 3.11, 24.756], [8.855, 3.964, 20.311], [5.372, 0.717, 22.746], [3.625, 8.362, 24.761], [6.934, 7.354, 20.772], [1.875, 8.687, 22.947], [5.284, 9.93, 18.988], [5.376, 7.216, 24.344], [3.662, 4.651, 21.134], [1.73, 5.991, 20.538], [5.372, 1.963, 24.334], [7.156, 5.467, 16.333], [3.551, 7.035, 20.43], [0.116, 0.669, 24.704], [5.337, 0.739, 20.582], [6.814, 2.051, 20.007], [3.478, 7.752, 18.519], [8.866, 8.862, 20.007], [7.948, 7.701, 17.709], [5.105, 4.384, 19.123], [7.121, 5.92, 24.721], [8.873, 7.217, 24.343], [3.621, 3.109, 24.763], [3.625, 4.554, 23.238], [1.872, 0.714, 22.751], [5.461, 7.152, 18.755], [3.624, 5.919, 24.713], [1.902, 4.267, 19.354], [2.55, 9.759, 18.919], [3.786, 9.093, 16.938], [3.582, 6.227, 17.032], [2.149, 1.776, 18.762], [9.925, 2.076, 16.913], [5.983, 2.402, 13.772], [5.74, 2.149, 15.491], [2.28, 5.731, 14.656], [4.668, 9.271, 15.129], [5.187, 3.537, 16.596], [4.667, 4.806, 14.289], [3.648, 10.014, 21.17], [1.713, 6.74, 18.506], [9.121, 5.94, 19.429], [3.465, 3.382, 19.63], [1.184, 2.38, 17.162], [4.827, 0.597, 16.107], [10.143, 5.814, 16.634], [3.519, 2.015, 20.95], [2.125, 0.827, 16.398], [8.822, 0.567, 16.78], [1.642, 5.958, 16.473], [3.534, 0.417, 17.681], [8.533, 5.942, 17.512], [1.327, 7.78, 15.902], [10.301, 9.951, 16.674]]}, "run_times": ["melt and quench of 2 cells with the learned potential PET-MAD, 64 runs (170 atoms): 2,412 to 5,219 s each on 4 vCPUs (AMD EPYC, Intel Xeon).", "r²SCAN relaxation, 128 runs (170 atoms): 120 to 754 s each on 16 vCPUs (AMD EPYC, Intel Xeon).", "HSE06 single point, 4 runs (170 atoms): 473 to 785 s each on 16 vCPUs (AMD EPYC, Intel Xeon)."]}